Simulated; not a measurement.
{"property": "migration barrier of a dopant or an impurity", "host": "Sc2O3", "host_structure": "bixbyite", "guest": "Ca", "defect": "interstitial Ca", "charge": 2, "unpaired_electrons": 0, "choice_of_charge": "Only this charge was tried. It needn't be the stable one at a given Fermi level.", "definition": "The highest point of the lowest path that was found on which the guest can travel without end in at least one direction, counted from the defect's lowest form (a form is a relaxed local minimum), at a fixed charge and spin. As for diffusion in equilibrium, the path needn't pass through that form, though a guest that starts there has to get out of it first. The guest may take a host atom's site while that atom stays beside it (within 3.3 Å for the lowest form, unless the path has a lower one, and about 4.7 Å on the way, or 0.3 Å more in the larger cell). It leaves out the energy to form the defect, and any trapping at others.", "method": "Plane-wave PAW DFT in our DFT code, on the host's r²SCAN lattice, with the supercell fixed and all atoms free. Forms were relaxed from many starts and joined by climbing-image elastic bands, in r²SCAN at 420 eV, in 80 sites with one mean-value k-point. The search then went on from its low forms and hops in 320 sites with the Γ point. In all it took 119 relaxations and 63 bands in r²SCAN. r²SCAN's barrier is from single points on the deciding structures, at 520 eV with one mean-value k-point. HSE06's adds to each of those the change from r²SCAN to HSE06 in the 80-site cell, where both relaxed the forms and the bands. HSE06 had no search of its own. The barrier has no spin polarisation. Single points at 420 eV, with the searches' k-points, then tested the lowest form and the highest saddle against r²SCAN's triplet and, if that lay under 2.5 eV above, against a start with opposite spins. Warnings about magnetism can come from those. A charged cell has a uniform background, and no correction, which would nearly cancel in a barrier. There is no zero-point, thermal, spin–orbit or added dispersion term.", "known_errors": "Against measured barriers of interstitials, r²SCAN missed 13 in covalent semiconductors, mostly silicon, by 0.11 eV on average (at worst 0.75 too low); 5 of H, Li and He in TiO₂, SnO₂ and In₂O₃ by 0.42 eV on average (at worst 1.15 too low); and 10 loosely measured ones, most in nitrides, by 0.43 eV on average (at worst 1.15 too low). HSE06 did about as well. None was of a halogen or in HfO₂, ZrO₂ or Al₂O₃, and a measured barrier can include trapping or be along a harder direction. The search can miss a lower form or path. A second one, with other random starts and twice the effort, moved 3 of 97 barriers by over 0.1 eV. VASP, on the same structures, came within 0.02 eV of 18 r²SCAN barriers of closed-shell defects in hosts with a gap, on average, and 0.11 at worst.", "migration_barrier_eV": {"r2SCAN": 2.29, "HSE06": 2.25}, "r2SCAN_barrier_is_for_travel": "in all three dimensions", "directions": {"about": "These are r²SCAN's as relaxed, and those by extent count from form A. Directions and planes are in the conventional cell, and stand for their equivalents, which together may span more dimensions than one path does. All but the lowest had a lighter search, and so are upper bounds.", "r2SCAN_barriers_by_extent_of_travel_eV": {"in all three dimensions": 2.3}}, "path": {"about": "Structures and energies here are r²SCAN's as relaxed, before the final single points, and energies count from form A. A letter stands for all of a form's copies by symmetry, and a hop may be taken either way. Up to five of the lowest forms are listed, with those on the path. Other atoms than those named may lie well off their sites.", "forms": {"A": {"r2SCAN_energy_eV": 0.0, "is": "Ca 1.0 Å from a site of Sc, with a displaced Sc atom 2.8 Å from it. Nearest to the guest are 3 O at 2.17 Å and 3 O at 2.67 Å."}, "B": {"r2SCAN_energy_eV": 0.39, "is": "Ca between the sites. Nearest to the guest are 6 O at 2.21 to 2.25 Å and 4 Sc at 2.64 to 2.68 Å."}, "C": {"r2SCAN_energy_eV": 0.55, "is": "Ca 0.4 Å from a site of Sc, with a displaced Sc atom 2.7 Å from it. Nearest to the guest are 6 O at 2.12 to 2.44 Å."}, "D": {"r2SCAN_energy_eV": 1.15, "is": "Ca between the sites. Nearest to the guest are 6 O at 2.20 to 2.21 Å and at least 6 Sc at 2.73 to 2.74 Å."}, "E": {"r2SCAN_energy_eV": 1.25, "is": "Ca 0.3 Å from a site of Sc, with a displaced Sc atom 2.8 Å from it. Nearest to the guest are 6 O at 2.15 to 2.48 Å."}, "F": {"r2SCAN_energy_eV": 2.11, "is": "Ca between the sites. Nearest to the guest are 4 O at 2.04 to 2.16 Å, 2 O at 2.39 Å and 1 Sc at 2.49 Å."}}, "hops": [{"hop": 1, "between": ["B", "A"], "largest_moves": "Sc by 1.4 Å and Ca by 1.2 Å", "r2SCAN_energies_along_it_eV": [0.39, 0.76, 0.42, 0.1, 0.0]}, {"hop": 2, "between": ["B", "F"], "largest_moves": "Ca by 2.1 Å", "r2SCAN_energies_along_it_eV": [0.39, 0.73, 1.56, 2.3, 2.18, 2.11], "is_the_highest": true}], "a_sequence_of_hops_that_repeats": [1, 2, 2, 1], "at_the_highest_saddle": "Nearest to the guest are 3 O at 2.03 to 2.12 Å and 2 O at 2.44 to 2.46 Å."}, "r2SCAN_as_relaxed_by_sites_in_the_supercell_eV": {"80": 2.29, "320": 2.29, "80, for the larger cell's form and saddle": 2.29}, "structures": {"about": "The cells are the host's r²SCAN ones. The atoms are those within 4.5 Å of the guest, in Å from it, as r²SCAN relaxed them. The saddle needn't lie beside the lowest form.", "space_group": "Ia-3 (206)", "conventional_cell_ang": [[9.835, 0.0, 0.0], [0.0, 9.835, 0.0], [0.0, 0.0, 9.835]], "supercell_ang": [[-9.835, 9.835, 9.835], [9.835, -9.835, 9.835], [9.835, 9.835, -9.835]], "lowest_form": ["Ca 0.00 0.00 0.00", "O 0.88 1.03 -1.69", "O -1.69 0.89 1.03", "O 1.03 -1.69 0.88", "O -1.83 -1.91 0.34", "O -1.91 0.34 -1.83", "O 0.34 -1.83 -1.91", "Sc -1.64 -1.64 -1.64", "O 0.39 0.72 2.88", "O 0.72 2.88 0.39", "O 2.88 0.39 0.72", "Sc -0.61 2.35 1.98", "Sc 1.99 -0.61 2.35", "Sc 2.35 1.99 -0.61", "Sc -0.51 -2.70 1.93", "Sc -2.70 1.93 -0.51", "Sc 1.93 -0.51 -2.70", "Sc -3.04 -0.55 1.57", "Sc -0.55 1.57 -3.04", "Sc 1.57 -3.04 -0.55", "O -1.94 -1.52 3.04", "O -1.52 3.04 -1.94", "O 3.04 -1.94 -1.52", "O 0.73 -1.96 3.48", "O -1.96 3.49 0.73", "O 3.49 0.73 -1.96", "O -4.23 0.80 0.35", "O 0.35 -4.23 0.80", "O 0.81 0.35 -4.23", "Sc -0.57 -0.56 4.34", "Sc -0.55 4.34 -0.57", "Sc 4.34 -0.57 -0.56"], "highest_saddle": ["Ca 0.00 0.00 0.00", "O -1.53 1.28 -0.39", "O 0.63 1.14 1.59", "O 1.30 -1.43 -0.86", "O -1.47 -1.61 -1.10", "O -1.53 -1.18 1.52", "Sc -0.20 -2.64 0.42", "Sc -0.35 -0.65 -2.58", "Sc 2.53 -0.47 0.83", "O 1.09 -1.66 1.84", "Sc -0.35 2.79 0.53", "Sc -2.89 -0.29 0.10", "Sc -0.23 -0.31 3.00", "O 0.95 0.91 -2.86", "O 3.28 0.60 -0.71", "O 1.00 3.19 -1.06", "O -1.71 0.62 -3.31", "Sc -2.41 2.20 -1.98", "Sc 2.52 2.12 -1.99", "O 3.38 1.02 1.98", "Sc 1.96 -2.90 -2.09", "Sc 1.85 2.18 2.92", "O 0.83 -1.76 -3.63", "O 0.72 -4.04 -0.65", "O -3.84 0.61 1.62", "O -1.60 3.32 2.04", "O -1.67 3.83 -0.72", "O 1.12 3.76 1.65", "O -3.99 1.07 -1.11", "O -1.54 1.08 3.84", "O -1.20 -3.96 1.51", "O 1.16 0.63 4.21", "O 3.86 -1.67 1.58"]}, "warnings_in_any_run_including_those_set_aside": {"cutoff_below_recommended": "The cutoff of 420 eV is below the recommended 500 eV.", "neb_end_point": "The first end point is at least 0.111 eV higher than another geometry on the same side of the energy maximum, so the barrier from this end point is underestimated.", "lost_moment": "An atom or the cell lost its initial magnetic moment."}, "run_times": ["a first look at one charge, with several r²SCAN relaxations side by side, in our DFT code (81 atoms): 102 s on 16 vCPUs (AMD EPYC).", "a stretch of the search, which is many r²SCAN relaxations and elastic bands, in our DFT code, 2 runs (81 to 321 atoms): 3,302 to 4,788 s each on 16 vCPUs (AMD EPYC).", "r²SCAN single point, in our DFT code, 2 runs (81 atoms): 18 to 19 s each on 16 vCPUs (AMD EPYC).", "r²SCAN single point, at the higher cutoff and on the finer mesh, in our DFT code, 2 runs (321 atoms): 144 to 163 s each on 16 vCPUs (AMD EPYC).", "relaxations in r²SCAN and then in HSE06, in our DFT code (81 atoms): 64 s on 16 vCPUs (AMD EPYC).", "elastic bands in r²SCAN and then in HSE06, with their ends' relaxations, in our DFT code (81 atoms): 310 s on 16 vCPUs (AMD EPYC).", "HSE06 single point, in our DFT code (81 atoms): 45 s on 16 vCPUs (AMD EPYC).", "r²SCAN single points that test a closed shell against spin-polarised states, in our DFT code, 3 runs (81 to 321 atoms): 50 to 392 s each on 16 vCPUs (AMD EPYC)."]}